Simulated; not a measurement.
{"formula": "Ca2ZrVO6", "space_group": "C2/m", "property": "Bader charges", "method": {"name": "r²SCAN+U (U = 1 eV on V), with Bader's analysis of the density", "program": "our DFT code", "known_error": "In our tests on over 100 crystals, our DFT code's and VASP's mean charges of an element differed by 0.01 e in the median, and by about 0.3 e at most, in perchlorates, where our DFT code's match a calculation with all the electrons."}, "notes": ["A Bader charge is not an oxidation state: in a salt it's usually smaller, and in an alloy it also counts how the atoms share the space.", "Our own script averages the atoms' charges, and gives any maximum of the density on a bond between two like atoms of a non-metal or metalloid to those atoms.", "The remaining notes are on the crystal's structure and ground state.", "r²SCAN+U can choose the wrong magnetic order, or give one to a crystal that really has none.", "A U can give moments to a compound with one d electron that really has none, as it does the metal SrVO₃, and VO₂, whose ions really pair."], "values": {"mean_charges_e": {"Ca": 1.61, "Zr": 2.61, "V": 2.25, "O": -1.35}, "mean_basin_volumes_Å3": {"Ca": 11.9, "Zr": 9.8, "V": 6.7, "O": 13.2}}, "structure": {"cell": {"a": 9.452, "b": 5.589, "c": 5.56, "beta": 125.61}, "sites": [["Ca", "4i", 0.2485, 0, 0.7282], ["Zr", "2a", 0, 0, 0], ["V", "2d", 0, 0.5, 0.5], ["O", "4i", 0.2656, 0, 0.1681], ["O", "8j", 0.0545, 0.2556, 0.3117]], "relaxed_in": "r²SCAN+U (U = 1 eV on V)", "starting_structure": "a calculated one from the Alexandria database"}, "ground_state": {"method": "r²SCAN+U", "program": "our DFT code", "energy_above_hull_meV_per_atom": 40, "magnetic_order": "antiferromagnetic"}, "run_times": {"this_property": ["Our DFT code, r²SCAN+U single point with Bader charges (20 atoms, 192 k-points, spin-polarised): 86 s on 16 vCPUs (AMD EPYC)."]}}